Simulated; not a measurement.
{"formula": "FePd6Au3", "space_group": "P2_1/m", "property": "Mössbauer parameters", "of": {"nucleus": "197Au"}, "method": {"name": "r²SCAN", "program": "dft", "known_error": "Those of linear gold(I) were 11 to 38% too small, and those of square-planar gold(III) up to 1.9 mm/s off, most of all where the measured one is near zero. These runs use the DFT code's usual PAW data, as the ground state did."}, "notes": ["The hyperfine field rests on the calculated magnetic order, leaves out its orbital and dipolar parts, which can be as large, and isn't given as a value. It has hardly been tested at this nucleus, and may be several times off.", "Spin–orbit coupling is left out, which can move the gradients at and beside Au. In our tests it moved some heavy elements' by next to nothing, and Bi's in Bi₂Se₃ by over half.", "The gradients are those of the magnetic state, whose order, uneven filling of the orbitals or slight distortion can give a site a gradient or an asymmetry that the structure's symmetry forbids.", "Where the asymmetry is near 1, the signs and Vzz's axis say little.", "The remaining notes are on the crystal's structure and ground state.", "r²SCAN puts the magnetic metals Cr, Fe and Co too low in energy beside many of their compounds, so one that has been made can seem unstable, most of all where that element is among its competing phases.", "r²SCAN can give a metal moments that are too large, or that the real one lacks, and can choose the wrong order."], "caution": "Some of these results are doubtful; see the notes after them.", "structure": {"cell": {"a": 8.691, "b": 4.008, "c": 8.901, "beta": 92.1}, "sites": [["Fe", "2e", 0.0571, 0.25, 0.3855], ["Pd", "2e", 0.1289, 0.25, 0.6796], ["Pd", "2e", 0.3407, 0.25, 0.3014], ["Pd", "2e", 0.5515, 0.25, 0.8999], ["Pd", "2e", 0.7757, 0.25, 0.5065], ["Pd", "2e", 0.8506, 0.25, 0.8014], ["Pd", "2e", 0.9533, 0.25, 0.1078], ["Au", "2e", 0.2469, 0.25, 0.9957], ["Au", "2e", 0.4482, 0.25, 0.5975], ["Au", "2e", 0.6538, 0.25, 0.207]], "relaxed_in": "r²SCAN", "starting_structure": "a guess, made by putting other elements into another crystal's structure, and relaxing or resizing it with learned potentials"}, "values": {"sites": {"Au1": {"isomer_shift_mm_per_s": null, "quadrupole_splitting_mm_per_s": 0.29, "Vzz_1e21_V_per_m2": 2.71, "asymmetry": 0.06, "Vzz_axis": "towards a neighbouring Pd", "contact_hyperfine_field_T": null}, "Au2": {"isomer_shift_mm_per_s": null, "quadrupole_splitting_mm_per_s": 0.38, "Vzz_1e21_V_per_m2": 3.13, "asymmetry": 0.99, "contact_hyperfine_field_T": null}, "Au3": {"isomer_shift_mm_per_s": null, "quadrupole_splitting_mm_per_s": -0.1, "Vzz_1e21_V_per_m2": -0.97, "asymmetry": 0.12, "Vzz_axis": "at 48° to its shortest bond (to Pd)", "contact_hyperfine_field_T": null}}}, "ground_state": {"method": "r²SCAN", "program": "dft", "energy_above_hull_meV_per_atom": 6, "magnetic_order": "ferromagnetic"}, "notes_on_the_results": {"notes": ["The parameters are for atoms at rest. Velocities are for the γ ray of 77.3 keV. The splitting has the sign of eQVzz, for the ground level's tabulated quadrupole moment Q of +547 mb (Stone, IAEA, INDC(NDS)-0833, 2021). A site's number counts its element's sites in the structure's order.", "At Au1 the isomer shift comes out as +0.95 mm/s.", "At Au1, a coarser mesh of k-points changes the quadrupole splitting by 0.02 mm/s.", "At Au1 the calculation gives a contact hyperfine field of −23.1 T, counted as positive along the crystal's net spin moment.", "At Au2 the isomer shift comes out as +0.48 mm/s.", "At Au2, a coarser mesh of k-points changes the quadrupole splitting by 0.02 mm/s.", "At Au2 the asymmetry is so near 1 that the quadrupole splitting and Vzz have no sign.", "At Au2 the calculation gives a contact hyperfine field of −19.5 T, counted as positive along the crystal's net spin moment.", "At Au3 the isomer shift comes out as +0.45 mm/s.", "At Au3, a coarser mesh of k-points changes the quadrupole splitting by 0.02 mm/s.", "At Au3 the calculation gives a contact hyperfine field of −18.0 T, counted as positive along the crystal's net spin moment.", "By Löwdin's projections in the DFT code, Au1's d orbitals hold 9.72 electrons, and dxy + dx²−y² − (dxz + dyz)/2 − dz² is 0.00, with z along the axis of Vzz; Au2's d orbitals hold 9.73 electrons, and dxy + dx²−y² − (dxz + dyz)/2 − dz² is +0.01, with z along the axis of Vzz; Au3's d orbitals hold 9.73 electrons, and dxy + dx²−y² − (dxz + dyz)/2 − dz² is +0.01, with z along the axis of Vzz. These counts move charge from anions to cations, so they compare only between sites with like neighbours, and to about 0.03 electron. A positive imbalance makes Vzz more positive, but uneven p orbitals, which aren't counted, often outweigh it.", "The isomer shift is against a source in Pt, from the density at the nucleus by a straight line that is fitted to the measured shifts of 12 sites. It misses those by nearly a fifth of their range, so the shift isn't given as a value."]}, "run_times": {"this_property": ["r²SCAN single point with electric field gradients (20 atoms, 616 k-points, spin-polarised): 2.0 min on 16 vCPUs (Intel Xeon).", "r²SCAN single point with electric field gradients on a coarser k-mesh as a check (20 atoms, 300 k-points, spin-polarised): 3.3 min on 16 vCPUs (Intel Xeon).", "r²SCAN single point (20 atoms, 288 k-points, spin-polarised): 3.2 min on 16 vCPUs (Intel Xeon).", "Together these used 2.3 vCPU-hours."]}}